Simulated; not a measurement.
{"formula": "V5MoFe4", "space_group": "P4/mmm", "property": "electric field gradients and quadrupole couplings", "method": {"name": "r²SCAN", "program": "dft", "known_error": "In our tests on 74 crystals, none a known magnet or with a U, 83 quadrupole couplings lay typically 10% from the measured ones, but small ones can be far off, and in four salts with nearly degenerate d orbitals Fe's Mössbauer splittings were mostly 1.6 to 3 times too large."}, "notes": ["The gradients are for atoms at rest. Vzz is the tensor's principal value of largest size. A coupling is the size of eQVzz/h, for the isotope's tabulated quadrupole moment Q (Stone, IAEA, INDC(NDS)-0833, 2021). A site's number counts its element's sites in the structure's order.", "The gradients are those of the magnetic state, whose order, uneven filling of the orbitals or slight distortion can give a site a gradient or an asymmetry that the structure's symmetry forbids. Where it makes a site's atoms differ, the largest is given. An NQR line leaves out the hyperfine field of that order, which would split it.", "The remaining notes are on the crystal's structure and ground state.", "r²SCAN puts the magnetic metals Cr, Fe and Co too low in energy beside many of their compounds, so one that has been made can seem unstable, most of all where that element is among its competing phases.", "r²SCAN can give a metal moments that are too large, or that the real one lacks, and can choose the wrong order.", "r²SCAN's large moments on V made several metals' volumes over 5% too large in our tests."], "caution": "Some of these results are doubtful; see the notes after them.", "structure": {"cell": {"a": 2.981, "c": 14.743}, "sites": [["V", "1a", 0, 0, 0], ["V", "2g", 0, 0, 0.1983], ["V", "2g", 0, 0, 0.3965], ["Mo", "1d", 0.5, 0.5, 0.5], ["Fe", "2h", 0.5, 0.5, 0.0998], ["Fe", "2h", 0.5, 0.5, 0.2973]], "relaxed_in": "r²SCAN", "starting_structure": "a calculated one from the Alexandria database"}, "values": {"sites": {"V1": {"Vzz_1e21_V_per_m2": -0.31, "asymmetry": 0.0, "Vzz_axis": "along c", "isotope": "51V", "quadrupole_coupling_size_MHz": 0.389, "highest_NQR_line_MHz": 0.083}, "V2": {"Vzz_1e21_V_per_m2": -0.11, "asymmetry": 0.0, "Vzz_axis": "along c", "isotope": "51V", "quadrupole_coupling_size_MHz": 0.132, "highest_NQR_line_MHz": 0.028}, "V3": {"Vzz_1e21_V_per_m2": 0.85, "asymmetry": 0.0, "Vzz_axis": "along c", "isotope": "51V", "quadrupole_coupling_size_MHz": 1.06, "highest_NQR_line_MHz": 0.228}, "Mo": {"Vzz_1e21_V_per_m2": 5.19, "asymmetry": 0.0, "isotope": "95Mo", "quadrupole_coupling_size_MHz": 2.76, "highest_NQR_line_MHz": 0.828}, "Fe1": {"Vzz_1e21_V_per_m2": -0.03}, "Fe2": {"Vzz_1e21_V_per_m2": -1.72, "asymmetry": 0.0}}}, "ground_state": {"method": "r²SCAN", "program": "dft", "energy_above_hull_meV_per_atom": 57, "magnetic_order": "ferrimagnetic"}, "notes_on_the_results": {"notes": ["At V2, a coarser mesh of k-points changes the gradient by 7%.", "By Löwdin's projections, V1's d orbitals hold 3.94 electrons, and dxy + dx²−y² − (dxz + dyz)/2 − dz² is 0.00, with z along the axis of Vzz; V2's d orbitals hold 3.95 electrons, and dxy + dx²−y² − (dxz + dyz)/2 − dz² is −0.02, with z along the axis of Vzz; V3's d orbitals hold 3.95 electrons, and dxy + dx²−y² − (dxz + dyz)/2 − dz² is +0.02, with z along the axis of Vzz. These counts move charge from anions to cations, so they compare only between sites with like neighbours, and to about 0.03 electron. A positive imbalance makes Vzz more positive, but uneven p orbitals, which aren't counted, often outweigh it.", "At Mo, Fe1 and Fe2, a coarser mesh of k-points may change the gradient by up to a quarter, or by 0.04 × 10²¹ V/m² where it is small.", "At Fe1 the asymmetry comes out as 0.00. Only Vzz is given as a value, and it shows only that the gradient is near zero, since in a metal so small a one may be mostly the k-mesh's noise."]}, "run_times": {"this_property": ["r²SCAN single point with electric field gradients, 2 runs (10 atoms, spin-polarised): 71 s (1,350 k-points) and 79 s (2,888 k-points) on 16 vCPUs (AMD EPYC).", "r²SCAN single point (10 atoms, 676 k-points, spin-polarised): 91 s on 4 vCPUs (AMD EPYC).", "Together these used 46 vCPU-minutes."]}}